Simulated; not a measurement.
{"material": "amorphous P₂O₅ on monolayer MoSe₂", "family": "amorphous insulators on monolayer channels", "design": {"channel": "MoSe2", "host": "P", "guest": null, "share": 0.5, "nitrogen": 0}, "what": "one periodic stack of amorphous P₂O₅ and monolayer MoSe₂, with two interfaces", "formula": "Mo12H8O99P38Se24", "method": "A stack is periodic, with one perfect trigonal prismatic sheet of 12 formula units between the two faces of a film of the insulator. The film was melted and quenched alone by the learned potential PET-MAD, with every mass set to 25 u, and four hydrogens on each face, which extra anions balance (two H₂O in an oxide). Restraints kept it within 21 Å, the anions apart, and each hydrogen on an anion near its face. That potential, with D3's dispersion, laid the sheet on the film and set the stack's height. Then r²SCAN+rVV10 relaxed its atoms for up to about eight steps at Γ, and r²SCAN at one other k-point lined up the sheet and the film's middle by the potentials at their atoms. The insulator's edges are medians over 6 cells of the glass alone, which PET-MAD quenched and r²SCAN relaxed. They are from PBE0 with 1/ε∞ of exact exchange, in one snapshot of PET-MAD's zero-point and 300 K vibrations. The sheet is cut from the 2H crystal, as r²SCAN+rVV10 relaxes that. Its edges are the free sheet's in HSE06, each moved as spin–orbit coupling moves r²SCAN's. The code is our DFT code, but for the crystal, the spin–orbit shifts and the glass's ε∞, which are VASP's.", "check_against_measurements": {"summary": "This method failed its check, against 20 barriers for holes by photoemission on MoS₂ and WS₂ of one or more layers. A change of insulator was 1.31 eV off (root mean square), where 0.5 was allowed and predicting no change gives 1.28. The values were 1.0 eV off, and the worst, one each of TiO₂ and ZnO, 2.5 eV. Three changes of channel on silica were 0.95 eV off, against 0.57. Six conduction edges by internal photoemission were from 0.4 eV too low to 1.4 eV too high. These figures are from before hydrogen was tethered to the anions in the melt. The channel's gap, which the barrier for electrons subtracts, is unchecked, as are the density, the permittivity and the bonds.", "properties": {}}, "caveats": ["The barriers rest on the dipoles of the film's faces, which the potential and the assumed amount of hydrogen set, and the standard errors leave that out. The potential feels no long-range field, and nothing keeps a film unpolarised. So a stack's barriers are for the film's middle, between faces whose own can differ by 2 eV. An insulator that is grown on a sheet may meet it quite differently, and its screening of the sheet's gap isn't included.", "A stack has a gap if r²SCAN gives it over 0.3 eV at its one k-point. The others are averaged in, and the mean is unsound if they are the majority.", "By our own rule, a cell is partly crystallised if its cations' strongest Bragg peak is over half a perfect crystal's. Glassy ones have 0.15 to 0.4 of it, and some lie between.", "The hybrid's gaps of these glasses can miss those of real films by about 2 eV either way. Silica's is 9.9 eV against a measured 8.9 (Afanas'ev and Stesmans, 2000).", "The quick quench leaves defects in some films, such as molecules of water, or silicon with under four anions."], "this_stack": {"electron_barrier_ev": 4.386, "hole_barrier_ev": 2.724, "r2scan_gap_at_one_k_point_ev": 0.038}, "mean_of_all_stacks": {"electron_barrier_ev": 2.018, "hole_barrier_ev": 5.092, "percent_with_a_gap": 81.25}, "partly_crystallised": false, "strongest_bragg_peak_of_the_cations": 0.213, "closest_pair_across_without_hydrogen": {"atoms": "Se–O", "angstrom": 3.09}, "hydrogens_on_no_anion": 0, "oxygens_with_two_or_more_hydrogens": 0, "quench_ps": 15.0, "structure_from_learned_potential": {"lattice_angstrom": [[11.46, 0.0, 0.0], [-5.73, 9.924, 0.0], [0.0, 0.0, 28.552]], "sites_fractional": [["Mo", 0.1561, 0.665, 0.0509], ["Se", 0.8225, 0.3313, 0.9917], ["Se", 0.8225, 0.3324, 0.1075], ["Mo", 0.3233, 0.9999, 0.0508], ["Se", 0.9907, 0.6668, 0.9921], ["Se", 0.9883, 0.6649, 0.1075], ["Mo", 0.1564, 0.1661, 0.0501], ["Se", 0.8238, 0.8338, 0.9918], ["Se", 0.8226, 0.8326, 0.1079], ["Mo", 0.3237, 0.4988, 0.0501], ["Se", 0.988, 0.1642, 0.9924], ["Se", 0.9901, 0.1664, 0.108], ["Mo", 0.4906, 0.8323, 0.0506], ["Se", 0.1564, 0.4993, 0.9924], ["Se", 0.1565, 0.4976, 0.108], ["Mo", 0.4901, 0.3323, 0.0498], ["Se", 0.157, 0.9998, 0.9931], ["Se", 0.1562, 0.0003, 0.1087], ["Mo", 0.657, 0.6662, 0.0496], ["Se", 0.3237, 0.3326, 0.9921], ["Se", 0.3239, 0.3327, 0.108], ["Mo", 0.8228, 0.9991, 0.0503], ["Se", 0.4899, 0.666, 0.9919], ["Se", 0.4906, 0.6652, 0.1084], ["Mo", 0.656, 0.1653, 0.0499], ["Se", 0.3223, 0.8321, 0.9942], ["Se", 0.3237, 0.8327, 0.1086], ["Mo", 0.8226, 0.4985, 0.0493], ["Se", 0.4887, 0.1647, 0.9918], ["Se", 0.4907, 0.167, 0.1082], ["Mo", 0.9897, 0.8333, 0.0502], ["Se", 0.6561, 0.4991, 0.9915], ["Se", 0.657, 0.4994, 0.1076], ["Mo", 0.9891, 0.3315, 0.0499], ["Se", 0.6559, 0.9983, 0.9922], ["Se", 0.6567, 0.9999, 0.1084], ["P", 0.2908, 0.8708, 0.8783], ["O", 0.1612, 0.7963, 0.4928], ["P", 0.2412, 0.5009, 0.6967], ["O", 0.6239, 0.1784, 0.4539], ["O", 0.8421, 0.7747, 0.2241], ["O", 0.002, 0.494, 0.8444], ["P", 0.0044, 0.2316, 0.5616], ["O", 0.9233, 0.1895, 0.2196], ["P", 0.4226, 0.572, 0.4098], ["O", 0.7781, 0.9324, 0.5458], ["O", 0.0261, 0.872, 0.8455], ["P", 0.9087, 0.1185, 0.2662], ["O", 0.931, 0.6164, 0.2203], ["P", 0.9174, 0.7204, 0.2513], ["O", 0.4983, 0.4275, 0.6365], ["O", 0.2287, 0.5378, 0.8712], ["O", 0.5372, 0.1708, 0.3145], ["O", 0.8668, 0.1073, 0.8427], ["O", 0.1743, 0.6827, 0.2031], ["P", 0.8022, 0.8734, 0.7708], ["P", 0.654, 0.8175, 0.5617], ["O", 0.8694, 0.3448, 0.6266], ["O", 0.9421, 0.1714, 0.6125], ["P", 0.8898, 0.7512, 0.846], ["O", 0.0752, 0.6915, 0.6249], ["O", 0.2375, 0.0642, 0.2924], ["P", 0.3438, 0.7999, 0.7903], ["O", 0.3756, 0.8456, 0.7427], ["O", 0.9498, 0.4282, 0.7338], ["P", 0.7355, 0.7725, 0.6797], ["O", 0.5092, 0.7293, 0.4352], ["O", 0.8162, 0.6996, 0.8912], ["O", 0.001, 0.769, 0.3679], ["P", 0.1591, 0.7041, 0.6724], ["O", 0.5566, 0.9393, 0.48], ["O", 0.105, 0.7184, 0.7161], ["P", 0.9708, 0.3165, 0.7244], ["O", 0.838, 0.6461, 0.2959], ["O", 0.6871, 0.4078, 0.2782], ["O", 0.097, 0.1638, 0.5514], ["O", 0.8325, 0.817, 0.7244], ["O", 0.4941, 0.9704, 0.3966], ["P", 0.2136, 0.9303, 0.2828], ["O", 0.323, 0.4753, 0.6583], ["P", 0.1304, 0.7751, 0.369], ["O", 0.7196, 0.5187, 0.6031], ["O", 0.2595, 0.2613, 0.6176], ["O", 0.6888, 0.8965, 0.7684], ["O", 0.4752, 0.4923, 0.4306], ["O", 0.9851, 0.4309, 0.2113], ["O", 0.1645, 0.7196, 0.8803], ["O", 0.2886, 0.8325, 0.6474], ["O", 0.6578, 0.6901, 0.5805], ["P", 0.2276, 0.9179, 0.4565], ["P", 0.0244, 0.5178, 0.3278], ["O", 0.3315, 0.7205, 0.4861], ["O", 0.9727, 0.2002, 0.3864], ["P", 0.7565, 0.503, 0.3216], ["O", 0.7549, 0.9129, 0.6609], ["O", 0.0719, 0.5911, 0.2807], ["O", 0.6992, 0.4866, 0.6912], ["O", 0.8686, 0.1929, 0.6931], ["O", 0.3163, 0.2593, 0.8775], ["O", 0.0932, 0.5522, 0.5117], ["O", 0.7009, 0.0831, 0.6305], ["O", 0.2242, 0.8454, 0.3246], ["O", 0.1094, 0.6215, 0.3647], ["P", 0.5264, 0.0406, 0.4417], ["O", 0.8149, 0.4839, 0.8922], ["O", 0.7935, 0.775, 0.8102], ["O", 0.5361, 0.7421, 0.5232], ["O", 0.7663, 0.364, 0.8121], ["O", 0.5187, 0.2348, 0.2284], ["P", 0.9684, 0.1366, 0.8065], ["O", 0.8927, 0.6269, 0.8199], ["O", 0.0466, 0.1928, 0.2972], ["O", 0.1956, 0.5885, 0.6666], ["O", 0.8722, 0.4645, 0.3341], ["O", 0.8964, 0.7303, 0.5611], ["O", 0.2579, 0.7537, 0.5638], ["O", 0.1163, 0.1973, 0.8235], ["O", 0.571, 0.8453, 0.6006], ["O", 0.5943, 0.6745, 0.6868], ["O", 0.3575, 0.681, 0.2969], ["P", 0.3862, 0.4093, 0.2693], ["O", 0.6792, 0.501, 0.3612], ["O", 0.6147, 0.0085, 0.8528], ["O", 0.323, 0.3541, 0.2244], ["O", 0.4499, 0.7786, 0.8188], ["O", 0.9789, 0.242, 0.7697], ["P", 0.5399, 0.2686, 0.2821], ["O", 0.3302, 0.2821, 0.7028], ["P", 0.7858, 0.671, 0.5939], ["P", 0.1719, 0.2083, 0.8777], ["O", 0.3504, 0.3663, 0.5362], ["P", 0.5347, 0.8577, 0.8646], ["O", 0.0747, 0.0675, 0.8989], ["O", 0.1235, 0.2983, 0.903], ["P", 0.0502, 0.5739, 0.2238], ["P", 0.1527, 0.5955, 0.8499], ["O", 0.2837, 0.5425, 0.4019], ["O", 0.0458, 0.3971, 0.329], ["O", 0.2255, 0.8267, 0.4108], ["P", 0.4871, 0.7871, 0.4797], ["P", 0.6189, 0.9274, 0.6508], ["O", 0.8412, 0.17, 0.3054], ["P", 0.8519, 0.481, 0.84], ["O", 0.1971, 0.936, 0.5839], ["P", 0.6353, 0.4158, 0.6474], ["O", 0.151, 0.9843, 0.4484], ["O", 0.4994, 0.6299, 0.3565], ["O", 0.1432, 0.3701, 0.5752], ["O", 0.0551, 0.8344, 0.2662], ["O", 0.378, 0.9982, 0.4689], ["O", 0.8246, 0.7448, 0.6446], ["O", 0.3047, 0.4337, 0.31], ["O", 0.4122, 0.852, 0.8957], ["O", 0.3198, 0.9005, 0.8242], ["P", 0.1982, 0.6909, 0.5136], ["P", 0.4133, 0.5979, 0.312], ["O", 0.2051, 0.6629, 0.8004], ["P", 0.2347, 0.2996, 0.5665], ["P", 0.2029, 0.8205, 0.6008], ["O", 0.8485, 0.9723, 0.2614], ["O", 0.5999, 0.2776, 0.6355], ["P", 0.3575, 0.3533, 0.6588], ["O", 0.4997, 0.5679, 0.2716], ["P", 0.9764, 0.2351, 0.338], ["O", 0.1075, 0.3556, 0.6977], ["O", 0.4488, 0.3319, 0.2955], ["P", 0.8426, 0.2108, 0.6382], ["O", 0.9132, 0.2332, 0.5274], ["O", 0.3021, 0.5537, 0.7418], ["O", 0.2708, 0.9645, 0.9063], ["O", 0.5972, 0.7911, 0.8884], ["O", 0.9445, 0.0091, 0.777], ["O", 0.2951, 0.9173, 0.2422], ["H", 0.8426, 0.8599, 0.2384], ["H", 0.2613, 0.8246, 0.2285], ["H", 0.9532, 0.2893, 0.218], ["H", 0.4505, 0.1411, 0.2235], ["H", 0.7143, 0.0491, 0.8459], ["H", 0.807, 0.5695, 0.8978], ["H", 0.1702, 0.3934, 0.891], ["H", 0.0626, 0.9871, 0.8794]]}, "structure_after_r2scan": {"lattice_angstrom": [[11.46, 0.0, 0.0], [-5.73, 9.924, 0.0], [0.0, 0.0, 28.552]], "sites_fractional": [["Mo", 0.1374, 0.6428, 0.0501], ["Se", 0.8026, 0.3084, 0.9907], ["Se", 0.8033, 0.31, 0.1075], ["Mo", 0.3013, 0.9758, 0.05], ["Se", 0.971, 0.6429, 0.9911], ["Se", 0.9682, 0.6406, 0.1072], ["Mo", 0.1379, 0.1437, 0.0491], ["Se", 0.8044, 0.8112, 0.9904], ["Se", 0.8023, 0.8092, 0.1074], ["Mo", 0.3011, 0.4754, 0.0491], ["Se", 0.9693, 0.1413, 0.9907], ["Se", 0.97, 0.1416, 0.1076], ["Mo", 0.4702, 0.8071, 0.0495], ["Se", 0.1342, 0.4752, 0.9911], ["Se", 0.1354, 0.474, 0.1079], ["Mo", 0.4695, 0.3072, 0.0492], ["Se", 0.1355, 0.9745, 0.9913], ["Se", 0.1349, 0.9757, 0.1081], ["Mo", 0.6377, 0.6443, 0.0485], ["Se", 0.3042, 0.3096, 0.9908], ["Se", 0.3037, 0.3097, 0.1075], ["Mo", 0.8014, 0.9758, 0.0494], ["Se", 0.4691, 0.6419, 0.9902], ["Se", 0.4698, 0.6407, 0.1074], ["Mo", 0.6374, 0.1438, 0.0498], ["Se", 0.3029, 0.8092, 0.9924], ["Se", 0.304, 0.8093, 0.1081], ["Mo", 0.8009, 0.4752, 0.0487], ["Se", 0.4691, 0.1407, 0.9911], ["Se", 0.4695, 0.1424, 0.1081], ["Mo", 0.9691, 0.8077, 0.0495], ["Se", 0.6351, 0.4754, 0.9902], ["Se", 0.6356, 0.4762, 0.1071], ["Mo", 0.9689, 0.3068, 0.0494], ["Se", 0.6358, 0.9762, 0.9913], ["Se", 0.6357, 0.9754, 0.108], ["P", 0.3227, 0.9006, 0.8766], ["O", 0.2102, 0.8631, 0.4959], ["P", 0.2514, 0.5068, 0.6929], ["O", 0.6644, 0.1707, 0.4345], ["O", 0.833, 0.7927, 0.2296], ["O", 0.0391, 0.5121, 0.8565], ["P", 0.0052, 0.2375, 0.5551], ["O", 0.8929, 0.1834, 0.2313], ["P", 0.3822, 0.556, 0.4099], ["O", 0.7908, 0.9317, 0.5442], ["O", 0.0539, 0.8812, 0.8454], ["P", 0.8839, 0.1173, 0.2785], ["O", 0.9102, 0.6258, 0.2229], ["P", 0.9073, 0.7343, 0.2546], ["O", 0.5048, 0.4298, 0.6291], ["O", 0.2693, 0.5697, 0.8844], ["O", 0.5361, 0.1961, 0.3257], ["O", 0.8979, 0.1236, 0.8333], ["O", 0.1367, 0.6443, 0.205], ["P", 0.8311, 0.874, 0.7687], ["P", 0.667, 0.8144, 0.5587], ["O", 0.8567, 0.3263, 0.6236], ["O", 0.9438, 0.1658, 0.6047], ["P", 0.919, 0.759, 0.8463], ["O", 0.0808, 0.7025, 0.6326], ["O", 0.2616, 0.0671, 0.2805], ["P", 0.3699, 0.8043, 0.7926], ["O", 0.3946, 0.832, 0.7434], ["O", 0.9509, 0.4097, 0.732], ["P", 0.7497, 0.7624, 0.679], ["O", 0.482, 0.7067, 0.4362], ["O", 0.8415, 0.7118, 0.8909], ["O", 0.0075, 0.7982, 0.3711], ["P", 0.1736, 0.7163, 0.6778], ["O", 0.5767, 0.9376, 0.4717], ["O", 0.1197, 0.7164, 0.7234], ["P", 0.9857, 0.3104, 0.7177], ["O", 0.8351, 0.6657, 0.3009], ["O", 0.6713, 0.4291, 0.2861], ["O", 0.1097, 0.1846, 0.5431], ["O", 0.8558, 0.8166, 0.721], ["O", 0.5075, 0.9469, 0.387], ["P", 0.2132, 0.9236, 0.2783], ["O", 0.3425, 0.4926, 0.6547], ["P", 0.1303, 0.7916, 0.3706], ["O", 0.7259, 0.5098, 0.5966], ["O", 0.2617, 0.2771, 0.6119], ["O", 0.7179, 0.8976, 0.7675], ["O", 0.4224, 0.4616, 0.4261], ["O", 0.921, 0.4118, 0.2206], ["O", 0.2001, 0.7487, 0.8833], ["O", 0.2928, 0.8533, 0.6535], ["O", 0.6733, 0.6872, 0.5765], ["P", 0.2659, 0.9557, 0.4507], ["P", 0.9989, 0.5251, 0.3339], ["O", 0.3472, 0.747, 0.4958], ["O", 0.9617, 0.2152, 0.3974], ["P", 0.7421, 0.5275, 0.3285], ["O", 0.7615, 0.8967, 0.6575], ["O", 0.0367, 0.5878, 0.2847], ["O", 0.6915, 0.4453, 0.6828], ["O", 0.8833, 0.183, 0.6876], ["O", 0.3441, 0.28, 0.8745], ["O", 0.0948, 0.6072, 0.5094], ["O", 0.7037, 0.0657, 0.63], ["O", 0.2201, 0.8524, 0.3248], ["O", 0.0958, 0.6335, 0.3674], ["P", 0.5542, 0.0338, 0.4285], ["O", 0.8351, 0.4939, 0.8963], ["O", 0.8251, 0.7738, 0.8067], ["O", 0.5528, 0.7426, 0.5191], ["O", 0.8119, 0.3698, 0.8188], ["O", 0.5161, 0.2471, 0.2373], ["P", 0.0016, 0.143, 0.7994], ["O", 0.9263, 0.6327, 0.8238], ["O", 0.0233, 0.1984, 0.3081], ["O", 0.2225, 0.612, 0.6665], ["O", 0.8512, 0.4833, 0.3445], ["O", 0.9129, 0.7251, 0.56], ["O", 0.2601, 0.7838, 0.5691], ["O", 0.1471, 0.203, 0.8186], ["O", 0.5789, 0.8336, 0.5976], ["O", 0.612, 0.6609, 0.6896], ["O", 0.3134, 0.6665, 0.2975], ["P", 0.3573, 0.3993, 0.2718], ["O", 0.6656, 0.5374, 0.3662], ["O", 0.6494, 0.0361, 0.8489], ["O", 0.297, 0.3332, 0.2279], ["O", 0.4828, 0.7979, 0.8225], ["O", 0.0233, 0.2408, 0.758], ["P", 0.5297, 0.2834, 0.2906], ["O", 0.3365, 0.288, 0.6959], ["P", 0.7978, 0.6647, 0.5908], ["P", 0.1988, 0.2234, 0.8736], ["O", 0.3578, 0.402, 0.5341], ["P", 0.5693, 0.8901, 0.866], ["O", 0.103, 0.0846, 0.8964], ["O", 0.1433, 0.3107, 0.8963], ["P", 0.0075, 0.5571, 0.2282], ["P", 0.1894, 0.6173, 0.8592], ["O", 0.2472, 0.5393, 0.4044], ["O", 0.0131, 0.4007, 0.3362], ["O", 0.2314, 0.8367, 0.4111], ["P", 0.4914, 0.787, 0.4791], ["P", 0.6237, 0.9097, 0.6493], ["O", 0.8143, 0.1652, 0.318], ["P", 0.8867, 0.4901, 0.8464], ["O", 0.1824, 0.9499, 0.5951], ["P", 0.6298, 0.3994, 0.6362], ["O", 0.2018, 0.0332, 0.4401], ["O", 0.4583, 0.6187, 0.3567], ["O", 0.1364, 0.3805, 0.5711], ["O", 0.0503, 0.8443, 0.2671], ["O", 0.4192, 0.0228, 0.4557], ["O", 0.8326, 0.7283, 0.6428], ["O", 0.2688, 0.422, 0.3102], ["O", 0.4495, 0.8936, 0.8956], ["O", 0.3455, 0.9124, 0.8216], ["P", 0.2126, 0.7366, 0.5168], ["P", 0.3738, 0.5871, 0.3121], ["O", 0.2372, 0.667, 0.8074], ["P", 0.2382, 0.3222, 0.5617], ["P", 0.1998, 0.8386, 0.6087], ["O", 0.8311, 0.9716, 0.2748], ["O", 0.5832, 0.2615, 0.6192], ["P", 0.3644, 0.363, 0.6528], ["O", 0.4614, 0.5605, 0.2717], ["P", 0.9526, 0.2409, 0.349], ["O", 0.1153, 0.3666, 0.6848], ["O", 0.4284, 0.3367, 0.3019], ["P", 0.8441, 0.1971, 0.6342], ["O", 0.9114, 0.235, 0.5211], ["O", 0.2975, 0.5355, 0.7408], ["O", 0.3002, 0.9983, 0.9007], ["O", 0.6322, 0.8294, 0.8934], ["O", 0.9746, 0.008, 0.7739], ["O", 0.2757, 0.8805, 0.2395], ["H", 0.8303, 0.8752, 0.2475], ["H", 0.2304, 0.7838, 0.2284], ["H", 0.9106, 0.28, 0.2283], ["H", 0.4325, 0.1631, 0.2323], ["H", 0.747, 0.0724, 0.8397], ["H", 0.8273, 0.5809, 0.8991], ["H", 0.2026, 0.4095, 0.8913], ["H", 0.0928, 0.0033, 0.8785]]}, "definitions": "The barrier for holes is the channel's valence edge less the insulator's, and that for electrons is the insulator's conduction edge less the channel's. By our own rule, the glass's valence edge passes over one filled level for every 20 anions, which in oxides usually puts it 0.2 to 0.7 eV under the highest, and with nitrogen can put it further. Its conduction edge passes over up to as many empty levels that are spread over fewer than ten atoms.", "run_times": ["r²SCAN and HSE06 on the channel in our DFT code, 2 runs (3 to 12 atoms): 10 to 58 s each on 16 vCPUs (AMD EPYC).", "melt, quench and vibrations of the glass with PET-MAD, 6 runs (112 atoms): 2,227 to 4,585 s each on 4 vCPUs (AMD EPYC).", "r²SCAN relaxation of the glass in our DFT code, 6 runs (112 atoms): 419 to 1,302 s each on 16 vCPUs (AMD EPYC, Intel Xeon).", "levels of the glass in our DFT code, once with HSE06 and twice with dielectric-dependent PBE0, 6 runs (112 atoms): 231 to 445 s each on 16 vCPUs (AMD EPYC, Intel Xeon).", "melt and quench of the film with PET-MAD, 16 runs (145 atoms): 1,246 to 2,628 s each on 4 vCPUs (AMD EPYC, Intel Xeon).", "relaxation of the sheet on the film with PET-MAD and D3, 16 runs (181 atoms): 330 to 642 s each on 4 vCPUs (AMD EPYC, Intel Xeon).", "r²SCAN+rVV10 relaxation of the stack in our DFT code, 16 runs (181 atoms): 85 to 397 s each on 16 vCPUs (AMD EPYC, Intel Xeon)."]}